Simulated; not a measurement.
{"formula": "Cs2BaThSe4", "space_group": "P2/m", "property": "band gap", "method": {"name": "HSE06, without phonons or spin–orbit coupling, but for the values that name the coupling", "program": "dft", "known_error": "In our tests on 150 semiconductors to which it gave 1 to 4 eV, HSE06 missed the measured gap by 0.3 eV on average, and was up to about 1 eV too narrow in ionic ones."}, "notes": ["The change that spin–orbit coupling makes to the gap is from HSE06 made self-consistent with it.", "In our tests on 16 gaps under 4 eV, HSE06 with the coupling was 0.2 eV narrower than measured on average, and it can be 1 eV narrower in an ionic crystal.", "Coordinates of k are in the reciprocal axes of the conventional cell."], "structure": {"cell": {"a": 7.989, "b": 4.507, "c": 8.693, "beta": 107.25}, "sites": [["Cs", "1a", 0, 0, 0], ["Cs", "1e", 0.5, 0.5, 0], ["Ba", "1f", 0, 0.5, 0.5], ["Th", "1g", 0.5, 0, 0.5], ["Se", "2m", 0.2664, 0, 0.6974], ["Se", "2n", 0.2937, 0.5, 0.3081]], "relaxed_in": "r²SCAN+rVV10", "starting_structure": "a calculated one from the Alexandria database"}, "values": {"band_gap_eV": 2.61, "gap_type": "direct", "valence_top_at": "Γ", "conduction_bottom_at": "Γ", "least_direct_gap_eV": 2.61, "band_gap_with_spin_orbit_eV": 2.54, "least_direct_gap_with_spin_orbit_eV": 2.54}, "ground_state": {"method": "r²SCAN+rVV10", "program": "dft", "energy_above_hull_meV_per_atom": 0, "band_gap_eV": 2.18, "band_gap_with_spin_orbit_eV": 2.11, "magnetic_order": "none"}, "notes_on_the_results": {"notes": ["The valence bands are as high at the zone-boundary point k = (0.5, 0, −0.5), to within 0.01 eV."]}, "run_times": {"this_property": ["HSE06 single point with band energies, 2 runs (8 atoms): 8 s (12 k-points, bands at 1 k-point) and 14 s (45 k-points, bands at 8 k-points) on 16 vCPUs (AMD EPYC).", "HSE06+SOC single point with band energies (8 atoms, 12 k-points, bands at 1 k-point): 68 s on 16 vCPUs (Intel Xeon).", "Together these used 24 vCPU-minutes."]}}